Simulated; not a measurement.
{"formula": "Hf6Zn6O", "space_group": "Fd-3m", "property": "core-level shift in X-ray photoemission", "of": {"line": "Hf 4f", "reference": "hafnium, in space group 194"}, "method": {"name": "r²SCAN without spin–orbit coupling, with a core electron lifted to the Fermi level on one atom in a supercell of 26 atoms, and the valence electrons relaxed (ΔSCF). Our own script subtracts the reference crystal's result", "program": "VASP 6.6.1", "known_error": "In our tests on 43 lines of metals it missed the measured shifts by 0.3 eV on average, and Pd's and Pt's in intermetallics were about 0.6 too high."}, "notes": ["A positive shift is a higher binding energy than the reference's. The initial-state part is from the level's depth in the ground state, and the screening part is positive where the hole is screened less well than in the reference. Satellites, vibrations and surfaces are left out.", "The level's depth is from the crystal's own cell, and the screening part from two runs of the supercell with the same settings, with the hole and without. There the hole's atom is a species of its own, and the others may have softer PAW files.", "The reference was calculated at its measured structure."], "values": {"binding_energy_from_the_fermi_level_eV": 14.03, "binding_energy_shift_eV": -0.17, "initial_state_part_eV": -0.11, "screening_part_eV": -0.06, "counted_from": "the Fermi level", "reference_counted_from": "the Fermi level"}, "structure": {"origin_choice": 2, "cell": {"a": 11.871}, "sites": [["Hf", "48f", 0.4311, 0.125, 0.125], ["Zn", "16c", 0, 0, 0], ["Zn", "32e", 0.2071, 0.2071, 0.2071], ["O", "8b", 0.375, 0.375, 0.375]], "relaxed_in": "r²SCAN", "starting_structure": "a guess, made by putting other elements into another crystal's structure, and relaxing or resizing it with learned potentials"}, "ground_state": {"method": "r²SCAN", "program": "our DFT code", "energy_above_hull_meV_per_atom": 0, "magnetic_order": "none"}, "run_times": {"this_property": ["VASP, r²SCAN ground state with its core levels, 2 runs: 29 s (2 atoms, 5,733 k-points) and 8.7 min (26 atoms, 6×6×6 k-mesh) on 16 vCPUs (AMD EPYC).", "VASP, r²SCAN ΔSCF core-level binding energy from a ground state and a core-hole run, 2 runs: 8.0 min (36 atoms, 48 k-points) and 11 min (26 atoms, 4×4×4 k-mesh) on 16 vCPUs (AMD EPYC).", "Together these used 7.5 vCPU-hours.", "Its runs, timed or not, include those on its reference."]}}